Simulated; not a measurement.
{"material": "amorphous Zr₀.₉Ti₀.₁O₂ on 4H-SiC", "family": "amorphous insulators on GaN and silicon carbide", "design": {"channel": "4H-SiC", "host": "Zr", "guest": "Ti", "share": 0.1, "nitrogen": 0}, "what": "one periodic stack of amorphous Zr₀.₉Ti₀.₁O₂ and 4H-SiC(0001), with two interfaces", "formula": "Ti3Zr28C120H24O74Si120", "method": "Quenched from the melt with the learned potential PET-MAD, and partly relaxed in r²SCAN with the channel's inner planes held. The barriers use this stack's line-up, HSE06 edges for the channel, and dielectric-dependent PBE0 edges for the vibrating glass. The channel is two mirrored halves, whose backs are capped with hydrogen and face each other across a gap.", "check_against_measurements": {"summary": "Barriers for holes were compared with 18 photoemission values from three groups, mostly of simple oxides on GaN. A change of insulator within one group's values was 0.63 eV off, against 1.03 eV for predicting no change, but among the metal oxides alone it was hardly better than predicting no change. Barriers for electrons failed the same check (1.6 eV off, no better than no change), and oxynitrides, the interface's own dipole and the other properties are unchecked.", "properties": {"barrier for holes": {"bar": "missed, with an error in a change of 0.63 eV, where 0.5 was allowed and predicting no change gives 1.03", "least_change_taken_as_resolved": "0.65 eV"}}, "failed": {"barrier for electrons": "an error in a change of 1.63 eV, against a bar of 0.50 and 1.60 for predicting no change"}}, "known_limit": "Against 12 measured cases on GaN and SiC, ten of this method's conduction edges were within about 0.8 eV, as often high as low. MgO's was about 3 eV too low, and that of an oxide of Al and Ti 1.5 eV too high. So a change in the barrier for electrons between insulators was no better than predicting none.", "caveats": ["By our own rule, a cell is partly crystallised if its cations' strongest Bragg peak is over half a perfect crystal's. Glassy ones have 0.15 to 0.4 of it, and some lie between.", "The hybrid's gaps of these glasses can miss those of real films by about 2 eV either way. Silica's is 9.9 eV against a measured 8.9 (Afanas'ev and Stesmans, 2000), and MgO's barriers on GaN are 2.3 eV for holes and 0.1 for electrons, against a measured 1.2 and 2.8 (Supardan and colleagues, 2019)."], "quench_ps": 13.8, "partly_crystallised": false, "strongest_bragg_peak_of_the_cations": 0.24, "barriers_ev": {"electrons": 0.296, "holes": 2.094}, "r2scan_gap_at_one_k_point_ev": 2.159, "largest_force_left_ev_angstrom": 0.166, "structure_from_learned_potential": {"lattice_angstrom": [[9.228, 5.328, 0.0], [-9.228, 5.328, 0.0], [0.0, 0.0, 43.708]], "sites_fractional": [["Si", 0.0044, 0.5058, 0.6257], ["Si", 0.1706, 0.8354, 0.6282], ["Si", 0.0018, 0.9979, 0.6286], ["Si", 0.1713, 0.3351, 0.6276], ["Si", 0.3372, 0.671, 0.6276], ["Si", 0.336, 0.1691, 0.6284], ["Si", 0.5058, 0.5038, 0.6269], ["Si", 0.6696, 0.8362, 0.6264], ["Si", 0.5089, 0.0047, 0.6271], ["Si", 0.6663, 0.3327, 0.6281], ["Si", 0.835, 0.6666, 0.6261], ["Si", 0.8408, 0.1755, 0.6277], ["C", 0.1713, 0.6714, 0.6125], ["C", 0.3379, 0.0025, 0.6142], ["C", 0.1683, 0.1665, 0.6138], ["C", 0.3376, 0.5032, 0.6136], ["C", 0.5029, 0.8361, 0.6123], ["C", 0.5019, 0.3352, 0.613], ["C", 0.6697, 0.6692, 0.6121], ["C", 0.8378, 0.005, 0.614], ["C", 0.6722, 0.1706, 0.6128], ["C", 0.8333, 0.4986, 0.6129], ["C", 0.004, 0.8339, 0.6127], ["C", 0.0061, 0.3381, 0.6125], ["Si", 0.1676, 0.6679, 0.5694], ["Si", 0.3338, 0.0003, 0.5701], ["Si", 0.1668, 0.1664, 0.5701], ["Si", 0.334, 0.5005, 0.5698], ["Si", 0.5002, 0.8337, 0.5694], ["Si", 0.5002, 0.3335, 0.5697], ["Si", 0.6669, 0.6669, 0.5692], ["Si", 0.8343, 0.0012, 0.57], ["Si", 0.6677, 0.1674, 0.5696], ["Si", 0.8328, 0.4993, 0.5695], ["Si", 0.001, 0.8336, 0.5696], ["Si", 0.0009, 0.3338, 0.5694], ["C", 0.1667, 0.5, 0.5551], ["C", 0.3333, 0.8333, 0.5551], ["C", 0.1667, 1.0, 0.5551], ["C", 0.3333, 0.3333, 0.5551], ["C", 0.5, 0.6667, 0.5551], ["C", 0.5, 0.1667, 0.5551], ["C", 0.6667, 0.5, 0.5551], ["C", 0.8333, 0.8333, 0.5551], ["C", 0.6667, 1.0, 0.5551], ["C", 0.8333, 0.3333, 0.5551], ["C", 0.0, 0.6667, 0.5551], ["C", 0.0, 0.1667, 0.5551], ["Si", 0.1667, 0.5, 0.5118], ["Si", 0.3333, 0.8333, 0.5118], ["Si", 0.1667, 1.0, 0.5118], ["Si", 0.3333, 0.3333, 0.5118], ["Si", 0.5, 0.6667, 0.5118], ["Si", 0.5, 0.1667, 0.5118], ["Si", 0.6667, 0.5, 0.5118], ["Si", 0.8333, 0.8333, 0.5118], ["Si", 0.6667, 1.0, 0.5118], ["Si", 0.8333, 0.3333, 0.5118], ["Si", 0.0, 0.6667, 0.5118], ["Si", 0.0, 0.1667, 0.5118], ["C", 0.1667, 0.6667, 0.4973], ["C", 0.3333, 0.0, 0.4973], ["C", 0.1667, 0.1667, 0.4973], ["C", 0.3333, 0.5, 0.4973], ["C", 0.5, 0.8333, 0.4973], ["C", 0.5, 0.3333, 0.4973], ["C", 0.6667, 0.6667, 0.4973], ["C", 0.8333, 0.0, 0.4973], ["C", 0.6667, 0.1667, 0.4973], ["C", 0.8333, 0.5, 0.4973], ["C", 0.0, 0.8333, 0.4973], ["C", 0.0, 0.3333, 0.4973], ["Si", 0.1667, 0.6667, 0.4542], ["Si", 0.3333, 0.0, 0.4542], ["Si", 0.1667, 0.1667, 0.4542], ["Si", 0.3333, 0.5, 0.4542], ["Si", 0.5, 0.8333, 0.4542], ["Si", 0.5, 0.3333, 0.4542], ["Si", 0.6667, 0.6667, 0.4542], ["Si", 0.8333, 0.0, 0.4542], ["Si", 0.6667, 0.1667, 0.4542], ["Si", 0.8333, 0.5, 0.4542], ["Si", 0.0, 0.8333, 0.4542], ["Si", 0.0, 0.3333, 0.4542], ["C", 1.0, 0.5, 0.4399], ["C", 0.1667, 0.8333, 0.4399], ["C", 0.0, 0.0, 0.4399], ["C", 0.1667, 0.3333, 0.4399], ["C", 0.3333, 0.6667, 0.4399], ["C", 0.3333, 0.1667, 0.4399], ["C", 0.5, 0.5, 0.4399], ["C", 0.6667, 0.8333, 0.4399], ["C", 0.5, 1.0, 0.4399], ["C", 0.6667, 0.3333, 0.4399], ["C", 0.8333, 0.6667, 0.4399], ["C", 0.8333, 0.1667, 0.4399], ["Si", 1.0, 0.5, 0.3966], ["Si", 0.1667, 0.8333, 0.3966], ["Si", 0.0, 0.0, 0.3966], ["Si", 0.1667, 0.3333, 0.3966], ["Si", 0.3333, 0.6667, 0.3966], ["Si", 0.3333, 0.1667, 0.3966], ["Si", 0.5, 0.5, 0.3966], ["Si", 0.6667, 0.8333, 0.3966], ["Si", 0.5, 1.0, 0.3966], ["Si", 0.6667, 0.3333, 0.3966], ["Si", 0.8333, 0.6667, 0.3966], ["Si", 0.8333, 0.1667, 0.3966], ["C", 0.1667, 0.6667, 0.3821], ["C", 0.3333, 0.0, 0.3821], ["C", 0.1667, 0.1667, 0.3821], ["C", 0.3333, 0.5, 0.3821], ["C", 0.5, 0.8333, 0.3821], ["C", 0.5, 0.3333, 0.3821], ["C", 0.6667, 0.6667, 0.3821], ["C", 0.8333, 0.0, 0.3821], ["C", 0.6667, 0.1667, 0.3821], ["C", 0.8333, 0.5, 0.3821], ["C", 0.0, 0.8333, 0.3821], ["C", 0.0, 0.3333, 0.3821], ["H", 0.1667, 0.6667, 0.3577], ["H", 0.3333, 0.0, 0.3577], ["H", 0.1667, 0.1667, 0.3577], ["H", 0.3333, 0.5, 0.3577], ["H", 0.5, 0.8333, 0.3577], ["H", 0.5, 0.3333, 0.3577], ["H", 0.6667, 0.6667, 0.3577], ["H", 0.8333, 0.0, 0.3577], ["H", 0.6667, 0.1667, 0.3577], ["H", 0.8333, 0.5, 0.3577], ["H", 0.0, 0.8333, 0.3577], ["H", 0.0, 0.3333, 0.3577], ["Si", 0.0037, 0.5027, 0.0004], ["Si", 0.1713, 0.836, 0.0012], ["Si", 0.003, 0.004, 0.9985], ["Si", 0.1692, 0.3346, 0.9998], ["Si", 0.336, 0.6687, 0.0005], ["Si", 0.3356, 0.1715, 0.0018], ["Si", 0.5051, 0.5039, 0.9995], ["Si", 0.6671, 0.8395, 0.9984], ["Si", 0.4982, 0.0035, 0.0011], ["Si", 0.6695, 0.3363, 0.9995], ["Si", 0.8389, 0.6674, 0.9976], ["Si", 0.836, 0.1674, 0.9981], ["C", 0.17, 0.6689, 0.0149], ["C", 0.3343, 0.0033, 0.0156], ["C", 0.1673, 0.1685, 0.0148], ["C", 0.3365, 0.5013, 0.0139], ["C", 0.5012, 0.8371, 0.0144], ["C", 0.5039, 0.3379, 0.0145], ["C", 0.6718, 0.6722, 0.0125], ["C", 0.8351, 0.002, 0.0133], ["C", 0.6696, 0.1685, 0.0133], ["C", 0.8358, 0.502, 0.0143], ["C", 0.0022, 0.8355, 0.013], ["C", 0.0009, 0.3335, 0.0135], ["Si", 0.1672, 0.667, 0.0578], ["Si", 0.3334, 0.0003, 0.0582], ["Si", 0.1663, 0.1668, 0.0576], ["Si", 0.3339, 0.4999, 0.0574], ["Si", 0.5004, 0.834, 0.0576], ["Si", 0.5009, 0.3347, 0.0576], ["Si", 0.668, 0.668, 0.0567], ["Si", 0.8335, 0.0003, 0.0569], ["Si", 0.6677, 0.1671, 0.0572], ["Si", 0.8336, 0.5005, 0.0573], ["Si", 0.9998, 0.8335, 0.0569], ["Si", 0.9996, 0.3328, 0.0572], ["C", 0.1667, 0.5, 0.0719], ["C", 0.3333, 0.8333, 0.0719], ["C", 0.1667, 1.0, 0.0719], ["C", 0.3333, 0.3333, 0.0719], ["C", 0.5, 0.6667, 0.0719], ["C", 0.5, 0.1667, 0.0719], ["C", 0.6667, 0.5, 0.0719], ["C", 0.8333, 0.8333, 0.0719], ["C", 0.6667, 1.0, 0.0719], ["C", 0.8333, 0.3333, 0.0719], ["C", 0.0, 0.6667, 0.0719], ["C", 0.0, 0.1667, 0.0719], ["Si", 0.1667, 0.5, 0.1152], ["Si", 0.3333, 0.8333, 0.1152], ["Si", 0.1667, 1.0, 0.1152], ["Si", 0.3333, 0.3333, 0.1152], ["Si", 0.5, 0.6667, 0.1152], ["Si", 0.5, 0.1667, 0.1152], ["Si", 0.6667, 0.5, 0.1152], ["Si", 0.8333, 0.8333, 0.1152], ["Si", 0.6667, 1.0, 0.1152], ["Si", 0.8333, 0.3333, 0.1152], ["Si", 0.0, 0.6667, 0.1152], ["Si", 0.0, 0.1667, 0.1152], ["C", 0.1667, 0.6667, 0.1296], ["C", 0.3333, 0.0, 0.1296], ["C", 0.1667, 0.1667, 0.1296], ["C", 0.3333, 0.5, 0.1296], ["C", 0.5, 0.8333, 0.1296], ["C", 0.5, 0.3333, 0.1296], ["C", 0.6667, 0.6667, 0.1296], ["C", 0.8333, 0.0, 0.1296], ["C", 0.6667, 0.1667, 0.1296], ["C", 0.8333, 0.5, 0.1296], ["C", 0.0, 0.8333, 0.1296], ["C", 0.0, 0.3333, 0.1296], ["Si", 0.1667, 0.6667, 0.1728], ["Si", 0.3333, 0.0, 0.1728], ["Si", 0.1667, 0.1667, 0.1728], ["Si", 0.3333, 0.5, 0.1728], ["Si", 0.5, 0.8333, 0.1728], ["Si", 0.5, 0.3333, 0.1728], ["Si", 0.6667, 0.6667, 0.1728], ["Si", 0.8333, 0.0, 0.1728], ["Si", 0.6667, 0.1667, 0.1728], ["Si", 0.8333, 0.5, 0.1728], ["Si", 0.0, 0.8333, 0.1728], ["Si", 0.0, 0.3333, 0.1728], ["C", 1.0, 0.5, 0.1871], ["C", 0.1667, 0.8333, 0.1871], ["C", 0.0, 0.0, 0.1871], ["C", 0.1667, 0.3333, 0.1871], ["C", 0.3333, 0.6667, 0.1871], ["C", 0.3333, 0.1667, 0.1871], ["C", 0.5, 0.5, 0.1871], ["C", 0.6667, 0.8333, 0.1871], ["C", 0.5, 1.0, 0.1871], ["C", 0.6667, 0.3333, 0.1871], ["C", 0.8333, 0.6667, 0.1871], ["C", 0.8333, 0.1667, 0.1871], ["Si", 1.0, 0.5, 0.2304], ["Si", 0.1667, 0.8333, 0.2304], ["Si", 0.0, 0.0, 0.2304], ["Si", 0.1667, 0.3333, 0.2304], ["Si", 0.3333, 0.6667, 0.2304], ["Si", 0.3333, 0.1667, 0.2304], ["Si", 0.5, 0.5, 0.2304], ["Si", 0.6667, 0.8333, 0.2304], ["Si", 0.5, 1.0, 0.2304], ["Si", 0.6667, 0.3333, 0.2304], ["Si", 0.8333, 0.6667, 0.2304], ["Si", 0.8333, 0.1667, 0.2304], ["C", 0.1667, 0.6667, 0.2449], ["C", 0.3333, 0.0, 0.2449], ["C", 0.1667, 0.1667, 0.2449], ["C", 0.3333, 0.5, 0.2449], ["C", 0.5, 0.8333, 0.2449], ["C", 0.5, 0.3333, 0.2449], ["C", 0.6667, 0.6667, 0.2449], ["C", 0.8333, 0.0, 0.2449], ["C", 0.6667, 0.1667, 0.2449], ["C", 0.8333, 0.5, 0.2449], ["C", 0.0, 0.8333, 0.2449], ["C", 0.0, 0.3333, 0.2449], ["H", 0.1667, 0.6667, 0.2693], ["H", 0.3333, 0.0, 0.2693], ["H", 0.1667, 0.1667, 0.2693], ["H", 0.3333, 0.5, 0.2693], ["H", 0.5, 0.8333, 0.2693], ["H", 0.5, 0.3333, 0.2693], ["H", 0.6667, 0.6667, 0.2693], ["H", 0.8333, 0.0, 0.2693], ["H", 0.6667, 0.1667, 0.2693], ["H", 0.8333, 0.5, 0.2693], ["H", 0.0, 0.8333, 0.2693], ["H", 0.0, 0.3333, 0.2693], ["O", 0.0344, 0.1509, 0.7702], ["Zr", 0.6944, 0.1775, 0.6988], ["O", 0.1391, 0.6435, 0.7848], ["O", 0.5714, 0.85, 0.9047], ["O", 0.5162, 0.5064, 0.6653], ["O", 0.4479, 0.0157, 0.9046], ["O", 0.917, 0.9771, 0.8899], ["Zr", 0.124, 0.3247, 0.8069], ["O", 0.5243, 0.011, 0.6648], ["O", 0.0074, 0.0208, 0.9612], ["O", 0.8354, 0.664, 0.6632], ["O", 0.8614, 0.5752, 0.7896], ["O", 0.2499, 0.8031, 0.7318], ["O", 0.8623, 0.5066, 0.9069], ["Zr", 0.0505, 0.3969, 0.6905], ["O", 0.1938, 0.6442, 0.9075], ["O", 0.9444, 0.6473, 0.7299], ["Zr", 0.643, 0.0335, 0.9323], ["Zr", 0.8943, 0.3548, 0.878], ["O", 0.8791, 0.345, 0.7188], ["O", 0.5206, 0.5178, 0.9612], ["O", 0.1298, 0.8703, 0.9091], ["Zr", 0.0455, 0.6576, 0.9313], ["O", 0.9994, 0.975, 0.6656], ["O", 0.0525, 0.8677, 0.7895], ["Ti", 0.5142, 0.1623, 0.7536], ["O", 0.8326, 0.1551, 0.9595], ["O", 0.6401, 0.9025, 0.8488], ["O", 0.7568, 0.0387, 0.8016], ["O", 0.6493, 0.8499, 0.9607], ["O", 0.1732, 0.8344, 0.6671], ["O", 0.932, 0.2578, 0.8395], ["O", 0.7741, 0.0625, 0.7232], ["O", 0.5517, 0.1077, 0.8348], ["Zr", 0.0982, 0.7331, 0.8234], ["Zr", 0.5857, 0.6876, 0.6976], ["O", 0.6198, 0.3124, 0.7234], ["O", 0.3528, 0.2194, 0.7379], ["O", 0.464, 0.7544, 0.7203], ["O", 0.0672, 0.5581, 0.852], ["Ti", 0.2286, 0.5625, 0.8731], ["O", 0.1459, 0.5139, 0.7292], ["O", 0.6215, 0.6026, 0.7831], ["O", 0.2056, 0.1561, 0.9094], ["Zr", 0.0888, 0.9605, 0.8741], ["Zr", 0.1672, 0.0559, 0.764], ["O", 0.3646, 0.5212, 0.8988], ["Zr", 0.0467, 0.1845, 0.9311], ["Zr", 0.4708, 0.9309, 0.8637], ["O", 0.6856, 0.6872, 0.8397], ["Zr", 0.678, 0.4813, 0.9302], ["O", 0.0356, 0.9311, 0.7315], ["O", 0.4664, 0.7874, 0.789], ["O", 0.6483, 0.3175, 0.6659], ["O", 0.1627, 0.326, 0.9623], ["Zr", 0.7223, 0.8123, 0.8783], ["O", 0.3483, 0.6672, 0.9633], ["O", 0.6607, 0.8264, 0.6634], ["Zr", 0.6438, 0.8136, 0.8055], ["O", 0.6791, 0.1763, 0.7681], ["O", 0.3526, 0.048, 0.7809], ["O", 0.018, 0.5174, 0.9636], ["O", 0.6666, 0.3406, 0.9623], ["O", 0.8481, 0.6542, 0.9599], ["O", 0.3573, 0.7206, 0.8536], ["O", 0.4739, 0.489, 0.7232], ["O", 0.6664, 0.6597, 0.9102], ["O", 0.3433, 0.1799, 0.6659], ["O", 0.7701, 0.7389, 0.717], ["O", 0.4897, 0.3662, 0.8433], ["Zr", 0.3054, 0.0221, 0.9347], ["O", 0.7899, 0.8795, 0.7691], ["O", 0.3377, 0.1701, 0.9647], ["O", 0.4872, 0.0125, 0.9629], ["O", 0.9519, 0.3378, 0.784], ["O", 0.0153, 0.5173, 0.6632], ["Zr", 0.8696, 0.741, 0.7603], ["O", 0.3399, 0.6829, 0.6651], ["Zr", 0.3139, 0.6861, 0.7572], ["Zr", 0.7619, 0.228, 0.8127], ["O", 0.1688, 0.3381, 0.6651], ["O", 0.2343, 0.1422, 0.8518], ["O", 0.5088, 0.348, 0.905], ["O", 0.741, 0.1699, 0.8982], ["O", 0.0495, 0.3359, 0.8998], ["Zr", 0.4795, 0.3299, 0.695], ["O", 0.9706, 0.7797, 0.8503], ["O", 0.2708, 0.2413, 0.7959], ["O", 0.2876, 0.4809, 0.7787], ["O", 0.7702, 0.3911, 0.8408], ["Zr", 0.3496, 0.3363, 0.8793], ["O", 0.5532, 0.3245, 0.7895], ["O", 0.2339, 0.4092, 0.8466], ["O", 0.4948, 0.0418, 0.7209], ["Ti", 0.8358, 0.0729, 0.7613], ["Zr", 0.6826, 0.5045, 0.8208], ["Zr", 0.484, 0.6577, 0.9338], ["O", 0.8521, 0.2052, 0.6654], ["Zr", 0.9685, 0.4986, 0.754], ["O", 0.2692, 0.9172, 0.8428], ["Zr", 0.3617, 0.8484, 0.6943], ["Zr", 0.4327, 0.4159, 0.767], ["O", 0.1834, 0.84, 0.9632], ["Zr", 0.979, 0.8104, 0.6919], ["Zr", 0.3918, 0.157, 0.8222]]}, "structure_after_r2scan": {"lattice_angstrom": [[9.228, 5.328, 0.0], [-9.228, 5.328, 0.0], [0.0, 0.0, 43.708]], "sites_fractional": [["Si", 0.0008, 0.5017, 0.6258], ["Si", 0.1671, 0.8319, 0.6275], ["Si", 0.9983, 0.994, 0.6284], ["Si", 0.1669, 0.3317, 0.6276], ["Si", 0.334, 0.6675, 0.6274], ["Si", 0.3317, 0.166, 0.6278], ["Si", 0.502, 0.5007, 0.6268], ["Si", 0.6654, 0.832, 0.6268], ["Si", 0.5037, 0.0001, 0.6267], ["Si", 0.6621, 0.3291, 0.6279], ["Si", 0.8317, 0.6627, 0.6255], ["Si", 0.8356, 0.1705, 0.6276], ["C", 0.1679, 0.6676, 0.6125], ["C", 0.3344, 0.9998, 0.6138], ["C", 0.1645, 0.1636, 0.6137], ["C", 0.334, 0.4998, 0.6136], ["C", 0.5, 0.8329, 0.6123], ["C", 0.4985, 0.3326, 0.6129], ["C", 0.6667, 0.6663, 0.6121], ["C", 0.834, 0.0009, 0.6142], ["C", 0.6678, 0.1667, 0.6128], ["C", 0.8304, 0.4951, 0.6127], ["C", 0.0008, 0.8308, 0.6124], ["C", 0.0019, 0.3342, 0.6125], ["Si", 0.167, 0.6672, 0.5694], ["Si", 0.3332, 0.9998, 0.5699], ["Si", 0.166, 0.1659, 0.57], ["Si", 0.3334, 0.4999, 0.5698], ["Si", 0.4998, 0.8332, 0.5694], ["Si", 0.4997, 0.3332, 0.5696], ["Si", 0.6663, 0.6665, 0.5692], ["Si", 0.8336, 0.0004, 0.5701], ["Si", 0.667, 0.1668, 0.5696], ["Si", 0.8323, 0.4985, 0.5694], ["Si", 0.0005, 0.833, 0.5695], ["Si", 0.0002, 0.3332, 0.5694], ["C", 0.1667, 0.5, 0.5551], ["C", 0.3333, 0.8333, 0.5551], ["C", 0.1667, 1.0, 0.5551], ["C", 0.3333, 0.3333, 0.5551], ["C", 0.5, 0.6667, 0.5551], ["C", 0.5, 0.1667, 0.5551], ["C", 0.6667, 0.5, 0.5551], ["C", 0.8333, 0.8333, 0.5551], ["C", 0.6667, 1.0, 0.5551], ["C", 0.8333, 0.3333, 0.5551], ["C", 0.0, 0.6667, 0.5551], ["C", 0.0, 0.1667, 0.5551], ["Si", 0.1667, 0.5, 0.5118], ["Si", 0.3333, 0.8333, 0.5118], ["Si", 0.1667, 1.0, 0.5118], ["Si", 0.3333, 0.3333, 0.5118], ["Si", 0.5, 0.6667, 0.5118], ["Si", 0.5, 0.1667, 0.5118], ["Si", 0.6667, 0.5, 0.5118], ["Si", 0.8333, 0.8333, 0.5118], ["Si", 0.6667, 1.0, 0.5118], ["Si", 0.8333, 0.3333, 0.5118], ["Si", 0.0, 0.6667, 0.5118], ["Si", 0.0, 0.1667, 0.5118], ["C", 0.1667, 0.6667, 0.4973], ["C", 0.3333, 0.0, 0.4973], ["C", 0.1667, 0.1667, 0.4973], ["C", 0.3333, 0.5, 0.4973], ["C", 0.5, 0.8333, 0.4973], ["C", 0.5, 0.3333, 0.4973], ["C", 0.6667, 0.6667, 0.4973], ["C", 0.8333, 0.0, 0.4973], ["C", 0.6667, 0.1667, 0.4973], ["C", 0.8333, 0.5, 0.4973], ["C", 0.0, 0.8333, 0.4973], ["C", 0.0, 0.3333, 0.4973], ["Si", 0.1667, 0.6667, 0.4542], ["Si", 0.3333, 0.0, 0.4542], ["Si", 0.1667, 0.1667, 0.4542], ["Si", 0.3333, 0.5, 0.4542], ["Si", 0.5, 0.8333, 0.4542], ["Si", 0.5, 0.3333, 0.4542], ["Si", 0.6667, 0.6667, 0.4542], ["Si", 0.8333, 0.0, 0.4542], ["Si", 0.6667, 0.1667, 0.4542], ["Si", 0.8333, 0.5, 0.4542], ["Si", 0.0, 0.8333, 0.4542], ["Si", 0.0, 0.3333, 0.4542], ["C", 1.0, 0.5, 0.4399], ["C", 0.1667, 0.8333, 0.4399], ["C", 0.0, 0.0, 0.4399], ["C", 0.1667, 0.3333, 0.4399], ["C", 0.3333, 0.6667, 0.4399], ["C", 0.3333, 0.1667, 0.4399], ["C", 0.5, 0.5, 0.4399], ["C", 0.6667, 0.8333, 0.4399], ["C", 0.5, 1.0, 0.4399], ["C", 0.6667, 0.3333, 0.4399], ["C", 0.8333, 0.6667, 0.4399], ["C", 0.8333, 0.1667, 0.4399], ["Si", 1.0, 0.5, 0.3966], ["Si", 0.1667, 0.8333, 0.3966], ["Si", 0.0, 0.0, 0.3966], ["Si", 0.1667, 0.3333, 0.3966], ["Si", 0.3333, 0.6667, 0.3966], ["Si", 0.3333, 0.1667, 0.3966], ["Si", 0.5, 0.5, 0.3966], ["Si", 0.6667, 0.8333, 0.3966], ["Si", 0.5, 1.0, 0.3966], ["Si", 0.6667, 0.3333, 0.3966], ["Si", 0.8333, 0.6667, 0.3966], ["Si", 0.8333, 0.1667, 0.3966], ["C", 0.1667, 0.6667, 0.3821], ["C", 0.3333, 0.0, 0.3821], ["C", 0.1667, 0.1667, 0.3821], ["C", 0.3333, 0.5, 0.3821], ["C", 0.5, 0.8333, 0.3821], ["C", 0.5, 0.3333, 0.3821], ["C", 0.6667, 0.6667, 0.3821], ["C", 0.8333, 0.0, 0.3821], ["C", 0.6667, 0.1667, 0.3821], ["C", 0.8333, 0.5, 0.3821], ["C", 0.0, 0.8333, 0.3821], ["C", 0.0, 0.3333, 0.3821], ["H", 0.1667, 0.6667, 0.3577], ["H", 0.3333, 0.0, 0.3577], ["H", 0.1667, 0.1667, 0.3577], ["H", 0.3333, 0.5, 0.3577], ["H", 0.5, 0.8333, 0.3577], ["H", 0.5, 0.3333, 0.3577], ["H", 0.6667, 0.6667, 0.3577], ["H", 0.8333, 0.0, 0.3577], ["H", 0.6667, 0.1667, 0.3577], ["H", 0.8333, 0.5, 0.3577], ["H", 0.0, 0.8333, 0.3577], ["H", 0.0, 0.3333, 0.3577], ["Si", 0.0008, 0.5006, 0.0005], ["Si", 0.1682, 0.8342, 0.0009], ["Si", 1.0, 0.002, 0.9987], ["Si", 0.1669, 0.3333, 0.0004], ["Si", 0.333, 0.6666, 0.0007], ["Si", 0.3327, 0.1685, 0.0017], ["Si", 0.5017, 0.5008, 0.9999], ["Si", 0.6636, 0.8362, 0.9985], ["Si", 0.4953, 0.0013, 0.0012], ["Si", 0.6666, 0.3337, 0.9999], ["Si", 0.8354, 0.6646, 0.9976], ["Si", 0.8323, 0.1645, 0.9983], ["C", 0.1674, 0.6674, 0.0148], ["C", 0.3314, 0.0009, 0.0155], ["C", 0.1652, 0.1669, 0.0148], ["C", 0.3341, 0.4996, 0.0142], ["C", 0.4987, 0.8351, 0.0145], ["C", 0.5009, 0.3351, 0.0146], ["C", 0.669, 0.6697, 0.0124], ["C", 0.8321, 0.9994, 0.0133], ["C", 0.667, 0.1665, 0.0135], ["C", 0.8333, 0.4999, 0.0143], ["C", 0.9994, 0.8337, 0.0128], ["C", 0.9983, 0.3316, 0.0135], ["Si", 0.1669, 0.667, 0.0577], ["Si", 0.3328, 0.9997, 0.0582], ["Si", 0.166, 0.1665, 0.0577], ["Si", 0.3335, 0.4995, 0.0575], ["Si", 0.4999, 0.8337, 0.0576], ["Si", 0.5003, 0.334, 0.0577], ["Si", 0.6677, 0.6676, 0.0567], ["Si", 0.8329, 0.9997, 0.057], ["Si", 0.6673, 0.1667, 0.0572], ["Si", 0.8331, 0.5001, 0.0573], ["Si", 0.9993, 0.8332, 0.0569], ["Si", 0.999, 0.3324, 0.0572], ["C", 0.1667, 0.5, 0.0719], ["C", 0.3333, 0.8333, 0.0719], ["C", 0.1667, 1.0, 0.0719], ["C", 0.3333, 0.3333, 0.0719], ["C", 0.5, 0.6667, 0.0719], ["C", 0.5, 0.1667, 0.0719], ["C", 0.6667, 0.5, 0.0719], ["C", 0.8333, 0.8333, 0.0719], ["C", 0.6667, 1.0, 0.0719], ["C", 0.8333, 0.3333, 0.0719], ["C", 0.0, 0.6667, 0.0719], ["C", 0.0, 0.1667, 0.0719], ["Si", 0.1667, 0.5, 0.1152], ["Si", 0.3333, 0.8333, 0.1152], ["Si", 0.1667, 1.0, 0.1152], ["Si", 0.3333, 0.3333, 0.1152], ["Si", 0.5, 0.6667, 0.1152], ["Si", 0.5, 0.1667, 0.1152], ["Si", 0.6667, 0.5, 0.1152], ["Si", 0.8333, 0.8333, 0.1152], ["Si", 0.6667, 1.0, 0.1152], ["Si", 0.8333, 0.3333, 0.1152], ["Si", 0.0, 0.6667, 0.1152], ["Si", 0.0, 0.1667, 0.1152], ["C", 0.1667, 0.6667, 0.1296], ["C", 0.3333, 0.0, 0.1296], ["C", 0.1667, 0.1667, 0.1296], ["C", 0.3333, 0.5, 0.1296], ["C", 0.5, 0.8333, 0.1296], ["C", 0.5, 0.3333, 0.1296], ["C", 0.6667, 0.6667, 0.1296], ["C", 0.8333, 0.0, 0.1296], ["C", 0.6667, 0.1667, 0.1296], ["C", 0.8333, 0.5, 0.1296], ["C", 0.0, 0.8333, 0.1296], ["C", 0.0, 0.3333, 0.1296], ["Si", 0.1667, 0.6667, 0.1728], ["Si", 0.3333, 0.0, 0.1728], ["Si", 0.1667, 0.1667, 0.1728], ["Si", 0.3333, 0.5, 0.1728], ["Si", 0.5, 0.8333, 0.1728], ["Si", 0.5, 0.3333, 0.1728], ["Si", 0.6667, 0.6667, 0.1728], ["Si", 0.8333, 0.0, 0.1728], ["Si", 0.6667, 0.1667, 0.1728], ["Si", 0.8333, 0.5, 0.1728], ["Si", 0.0, 0.8333, 0.1728], ["Si", 0.0, 0.3333, 0.1728], ["C", 1.0, 0.5, 0.1871], ["C", 0.1667, 0.8333, 0.1871], ["C", 0.0, 0.0, 0.1871], ["C", 0.1667, 0.3333, 0.1871], ["C", 0.3333, 0.6667, 0.1871], ["C", 0.3333, 0.1667, 0.1871], ["C", 0.5, 0.5, 0.1871], ["C", 0.6667, 0.8333, 0.1871], ["C", 0.5, 1.0, 0.1871], ["C", 0.6667, 0.3333, 0.1871], ["C", 0.8333, 0.6667, 0.1871], ["C", 0.8333, 0.1667, 0.1871], ["Si", 1.0, 0.5, 0.2304], ["Si", 0.1667, 0.8333, 0.2304], ["Si", 0.0, 0.0, 0.2304], ["Si", 0.1667, 0.3333, 0.2304], ["Si", 0.3333, 0.6667, 0.2304], ["Si", 0.3333, 0.1667, 0.2304], ["Si", 0.5, 0.5, 0.2304], ["Si", 0.6667, 0.8333, 0.2304], ["Si", 0.5, 1.0, 0.2304], ["Si", 0.6667, 0.3333, 0.2304], ["Si", 0.8333, 0.6667, 0.2304], ["Si", 0.8333, 0.1667, 0.2304], ["C", 0.1667, 0.6667, 0.2449], ["C", 0.3333, 0.0, 0.2449], ["C", 0.1667, 0.1667, 0.2449], ["C", 0.3333, 0.5, 0.2449], ["C", 0.5, 0.8333, 0.2449], ["C", 0.5, 0.3333, 0.2449], ["C", 0.6667, 0.6667, 0.2449], ["C", 0.8333, 0.0, 0.2449], ["C", 0.6667, 0.1667, 0.2449], ["C", 0.8333, 0.5, 0.2449], ["C", 0.0, 0.8333, 0.2449], ["C", 0.0, 0.3333, 0.2449], ["H", 0.1667, 0.6667, 0.2693], ["H", 0.3333, 0.0, 0.2693], ["H", 0.1667, 0.1667, 0.2693], ["H", 0.3333, 0.5, 0.2693], ["H", 0.5, 0.8333, 0.2693], ["H", 0.5, 0.3333, 0.2693], ["H", 0.6667, 0.6667, 0.2693], ["H", 0.8333, 0.0, 0.2693], ["H", 0.6667, 0.1667, 0.2693], ["H", 0.8333, 0.5, 0.2693], ["H", 0.0, 0.8333, 0.2693], ["H", 0.0, 0.3333, 0.2693], ["O", 0.0053, 0.1264, 0.7699], ["Zr", 0.6751, 0.1649, 0.6978], ["O", 0.1083, 0.6264, 0.7849], ["O", 0.5521, 0.8346, 0.9049], ["O", 0.5092, 0.5019, 0.6652], ["O", 0.4323, 0.0024, 0.9054], ["O", 0.8995, 0.9427, 0.8821], ["Zr", 0.1, 0.3025, 0.808], ["O", 0.5139, 0.0029, 0.6647], ["O", 0.0042, 0.0194, 0.9613], ["O", 0.8307, 0.6552, 0.6625], ["O", 0.8119, 0.5409, 0.7831], ["O", 0.2306, 0.7913, 0.7305], ["O", 0.8469, 0.492, 0.9072], ["Zr", 0.0338, 0.3816, 0.6903], ["O", 0.1745, 0.6295, 0.9084], ["O", 0.9375, 0.633, 0.7285], ["Zr", 0.6306, 0.0181, 0.9332], ["Zr", 0.8708, 0.3354, 0.8775], ["O", 0.8581, 0.3256, 0.7183], ["O", 0.5128, 0.5104, 0.9617], ["O", 0.1131, 0.8602, 0.9087], ["Zr", 0.0268, 0.6499, 0.9321], ["O", 0.9942, 0.9671, 0.6653], ["O", 0.0274, 0.8595, 0.7877], ["Ti", 0.4933, 0.1528, 0.7531], ["O", 0.8267, 0.1498, 0.9595], ["O", 0.6013, 0.8683, 0.8474], ["O", 0.7199, 0.0093, 0.7975], ["O", 0.6431, 0.8427, 0.9606], ["O", 0.1685, 0.8291, 0.6663], ["O", 0.9048, 0.2225, 0.8405], ["O", 0.7484, 0.0427, 0.7226], ["O", 0.5369, 0.0937, 0.8353], ["Zr", 0.1245, 0.702, 0.8282], ["Zr", 0.5718, 0.6789, 0.6978], ["O", 0.6027, 0.2991, 0.7223], ["O", 0.3356, 0.206, 0.7371], ["O", 0.4428, 0.7385, 0.7212], ["O", 0.0444, 0.5126, 0.8525], ["Ti", 0.2033, 0.5333, 0.8771], ["O", 0.1194, 0.4943, 0.7298], ["O", 0.5659, 0.5742, 0.7873], ["O", 0.1906, 0.1492, 0.9101], ["Zr", 0.0745, 0.9294, 0.8699], ["Zr", 0.1467, 0.0398, 0.7636], ["O", 0.3533, 0.5103, 0.8988], ["Zr", 0.0414, 0.1861, 0.9329], ["Zr", 0.4511, 0.9185, 0.8643], ["O", 0.6822, 0.6749, 0.839], ["Zr", 0.6626, 0.4682, 0.9302], ["O", 0.0182, 0.9198, 0.73], ["O", 0.427, 0.7628, 0.7899], ["O", 0.6392, 0.3101, 0.6655], ["O", 0.1623, 0.3279, 0.9626], ["Zr", 0.6988, 0.7915, 0.8768], ["O", 0.3423, 0.6625, 0.9635], ["O", 0.6527, 0.8186, 0.6639], ["Zr", 0.6061, 0.7829, 0.8044], ["O", 0.6641, 0.1882, 0.769], ["O", 0.3333, 0.0332, 0.7805], ["O", 0.0114, 0.5126, 0.9636], ["O", 0.6619, 0.3361, 0.9626], ["O", 0.8427, 0.6495, 0.9598], ["O", 0.3052, 0.7047, 0.8532], ["O", 0.4573, 0.4783, 0.7235], ["O", 0.6523, 0.6462, 0.9103], ["O", 0.3346, 0.1737, 0.6654], ["O", 0.7576, 0.7227, 0.7155], ["O", 0.4751, 0.3481, 0.8442], ["Zr", 0.2893, 0.0189, 0.9335], ["O", 0.7515, 0.8388, 0.7676], ["O", 0.3316, 0.1641, 0.9647], ["O", 0.4826, 0.0082, 0.9633], ["O", 0.9384, 0.3281, 0.7865], ["O", 0.009, 0.5096, 0.6633], ["Zr", 0.864, 0.7299, 0.7581], ["O", 0.3369, 0.6784, 0.6649], ["Zr", 0.2814, 0.6661, 0.756], ["Zr", 0.7441, 0.2047, 0.8124], ["O", 0.1607, 0.3329, 0.6653], ["O", 0.2178, 0.1269, 0.8522], ["O", 0.4926, 0.3316, 0.9061], ["O", 0.7279, 0.1477, 0.8981], ["O", 0.0382, 0.332, 0.8996], ["Zr", 0.4654, 0.3231, 0.6945], ["O", 0.9804, 0.7408, 0.8484], ["O", 0.2421, 0.219, 0.7963], ["O", 0.2526, 0.4575, 0.779], ["O", 0.7543, 0.3736, 0.8393], ["Zr", 0.3329, 0.3189, 0.8788], ["O", 0.52, 0.3088, 0.789], ["O", 0.2179, 0.3903, 0.8476], ["O", 0.4798, 0.0291, 0.7214], ["Ti", 0.8108, 0.0317, 0.7594], ["Zr", 0.6618, 0.4855, 0.8192], ["Zr", 0.4736, 0.6474, 0.9342], ["O", 0.8416, 0.196, 0.6653], ["Zr", 0.9289, 0.4682, 0.754], ["O", 0.2652, 0.918, 0.8438], ["Zr", 0.3504, 0.8391, 0.694], ["Zr", 0.4, 0.3979, 0.767], ["O", 0.1756, 0.8371, 0.9627], ["Zr", 0.973, 0.8, 0.6906], ["Zr", 0.3738, 0.1413, 0.8219]]}, "definitions": "The barrier for holes is the channel's valence edge less the insulator's, and that for electrons is the insulator's conduction edge less the channel's. By our own rule, the glass's valence edge passes over one filled level for every 20 anions, which in oxides usually puts it 0.2 to 0.7 eV under the highest, and with nitrogen can put it further. Its conduction edge passes over up to as many empty levels that are spread over fewer than ten atoms.", "run_times": ["r²SCAN and HSE06 on the channel's crystal (8 atoms): 8 s on 16 vCPUs (Intel Xeon).", "melt, quench and vibrations of the glass with PET-MAD, 6 runs (99 atoms): 1,673 to 2,534 s each on 4 vCPUs (AMD EPYC, Intel Xeon).", "r²SCAN relaxation of the glass in the DFT code, 6 runs (99 atoms): 88 to 442 s each on 16 vCPUs (AMD EPYC, Intel Xeon).", "levels of the glass in the DFT code, once with HSE06 and twice with dielectric-dependent PBE0, 6 runs (99 atoms): 208 to 513 s each on 16 vCPUs (AMD EPYC, Intel Xeon).", "melt and quench of the insulator on the channel with PET-MAD, 10 runs (273 atoms): 1,395 to 2,057 s each on 16 vCPUs (AMD EPYC).", "r²SCAN relaxation of the stack in the DFT code, 10 runs (369 atoms): 196 to 669 s each on 16 vCPUs (Intel Xeon)."]}